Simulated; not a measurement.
{"material": "amorphous Sm₀.₈Si₀.₂O₁.₃₇N₀.₁₅ on Ge", "family": "amorphous insulators on silicon, germanium and other cubic channels", "design": {"channel": "Ge", "host": "Sm", "guest": "Si", "share": 0.2, "nitrogen": 0.1}, "what": "band alignment of amorphous Sm₀.₈Si₀.₂O₁.₃₇N₀.₁₅ and Ge(001), as the mean of 10 stacks", "method": "A stack is periodic, with two abrupt interfaces on Ge(001), and has no native oxide, interlayer, hydrogen or fixed charge. The insulator has just enough extra anions to take the electrons of the faces' cut bonds. The insulator was melted and quenched between the faces by the learned potential PET-MAD, with every mass set to 25 u, under restraints that keep the channel whole, its back bonds free of anions, the anions apart and the film unpolarised. Then r²SCAN relaxed it for up to about eight steps at one k-point, with the channel's inner planes held, and lined up the two sides by the potentials at their atoms. The insulator's edges are medians over 6 cells of the glass alone, which PET-MAD quenched and r²SCAN relaxed. They are from PBE0 with 1/ε∞ of exact exchange, in one snapshot of PET-MAD's zero-point and 300 K vibrations. The channel's edges are HSE06's at r²SCAN's lattice, with the valence edge raised as spin–orbit coupling raises r²SCAN's. The code is our DFT code, but for the channel's lattice and spin–orbit shift and the glass's ε∞, which are VASP's. The optical permittivity is from r²SCAN in VASP.", "check_against_measurements": {"summary": "This method failed its check, against internal photoemission from one group on 12 channels and photoemission from seven groups on silicon. Between channels, a change in the insulator's conduction edge over the channel's valence edge was 0.68 eV off (root mean square), where 0.5 was allowed and predicting no change gives 0.70. A change of insulator was 0.69 eV off for electrons, against 0.64, and 0.87 for holes, against 0.92. Without silica, both were about twice as far off as predicting no change. Against internal photoemission, the conduction edges of insulators other than silica lay 0.5 eV too low on silicon, on average, and 0.5 eV too high on germanium. Barriers for holes were 0.7 eV too high on average, and Al₂O₃'s and HfO₂'s on silicon 0.9 to 2.3 eV too high. Nine of the alloy channels weren't compared, SiGe among them. The channel's gap, which the barrier for electrons subtracts, is unchecked, as are the density, the permittivity and the bonds.", "properties": {}}, "known_limit": "Where our DFT code holds a lanthanide's 4f shell in the core, it uses pslibrary's PAW files with an added f projector. That projector was set by agreement with VASP, so a repeat in VASP isn't wholly independent.", "caveats": ["The potential feels no long-range field, and it sets where the ions near the interface end up, and so the interface's dipole. Melting eight pairs again in r²SCAN moved their mean barriers by up to 0.7 eV, and the standard errors leave that out.", "A stack has a gap if r²SCAN gives it over 0.3 eV at its one k-point. The others are averaged in, and the mean is unsound if they are the majority.", "The learned potential treated Sm as Y. DFT has Sm with its 4f shell in the core, so the edges leave out any 4f levels.", "By our own rule, a cell is partly crystallised if its cations' strongest Bragg peak is over half a perfect crystal's. Glassy ones have 0.15 to 0.4 of it, and some lie between.", "The hybrid's gaps of these glasses can miss those of real films by about 2 eV either way. Silica's is 9.9 eV against a measured 8.9 (Afanas'ev and Stesmans, 2000)."], "percent_of_stacks_with_a_gap": 80.0, "channel_gap_ev": 0.618, "values": {"electron_barrier_ev": 2.37, "hole_barrier_ev": 1.825, "insulator_gap_ev": 4.813, "density_g_cm3": 6.426, "optical_permittivity": 3.899}, "standard_errors_of_sampling": {"electron_barrier_ev": 0.127, "hole_barrier_ev": 0.151, "insulator_gap_ev": 0.1, "density_g_cm3": 0.06, "optical_permittivity": 0.033}, "standard_deviation_between_stacks_ev": 0.298, "with_the_glass_edges_from": {"r2scan": {"electron_barrier_ev": 1.774, "hole_barrier_ev": 0.92}, "hse06": {"electron_barrier_ev": 2.092, "hole_barrier_ev": 1.429}, "dielectric_dependent_pbe0_at_rest": {"electron_barrier_ev": 2.458, "hole_barrier_ev": 1.873}}, "partly_crystallised_but_counted_with_the_rest": {"stacks": "0 of 10", "cells_of_the_glass": "0 of 6"}, "definitions": "The barrier for holes is the channel's valence edge less the insulator's, and that for electrons is the insulator's conduction edge less the channel's. By our own rule, the glass's valence edge passes over one filled level for every 20 anions, which in oxides usually puts it 0.2 to 0.7 eV under the highest, and with nitrogen can put it further. Its conduction edge passes over up to as many empty levels that are spread over fewer than ten atoms.", "run_times": ["r²SCAN and HSE06 on the channel's crystal in our DFT code (8 atoms): 44 s on 16 vCPUs (Intel Xeon).", "melt, quench and vibrations of the glass with PET-MAD, 6 runs (101 atoms): 2,390 to 2,556 s each on 4 vCPUs (AMD EPYC).", "r²SCAN relaxation of the glass in our DFT code, 6 runs (101 atoms): 159 to 736 s each on 16 vCPUs (AMD EPYC, Intel Xeon).", "levels of the glass in our DFT code, once with HSE06 and twice with dielectric-dependent PBE0, 6 runs (101 atoms): 459 to 633 s each on 16 vCPUs (AMD EPYC, Intel Xeon).", "melt and quench of the insulator on the channel with PET-MAD, 10 runs (227 atoms): 548 to 1,308 s each on 16 vCPUs (AMD EPYC, Intel Xeon).", "r²SCAN relaxation of the stack in our DFT code, 10 runs (227 atoms): 321 to 969 s each on 16 vCPUs (AMD EPYC, Intel Xeon)."]}